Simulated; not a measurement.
{"formula": "RbBiCr2O8", "space_group": "Pnna", "property": "refractive index and optical absorption", "method": {"name": "r²SCAN by independent particles, moved to HSE06's gap, without excitons, local fields, phonons or spin–orbit coupling", "program": "dft", "known_error": "In our tests on 54 crystals with direct gaps over 1.2 eV, it missed the refractive index measured below the gap by 3% on average, while Abbe numbers were about a quarter too high, and absorption near the edge was often only half the measured."}, "notes": ["If p, d or f levels of Bi form a band edge, spin–orbit coupling mixes them, which can shrink the spread between polarisations.", "The chromate ion also absorbs light below this gap, by an excitation within the ion, so the gap is no edge of absorption. The onsets and the Abbe number are then too high, and the index too low.", "The onsets share the error of HSE06's gap. We have no test on chromates, and in our tests on 35 oxides of other early transition metals with wide gaps, HSE06 lay 1.0 eV above the measured edge of absorption on average.", "The remaining notes are on the crystal's structure and ground state.", "With spin–orbit coupling a gap in r²SCAN is usually too narrow, so it needn't be nearer the real one than the gap without."], "caution": "Some of these results are doubtful; see the notes after them.", "structure": {"cell": {"a": 10.056, "b": 13.079, "c": 5.707}, "sites": [["Rb", "4d", 0.0797, 0.25, 0.25], ["Bi", "4c", 0.25, 0, 0.7067], ["Cr", "8e", 0.0846, 0.5849, 0.2668], ["O", "8e", 0.0752, 0.1138, 0.7919], ["O", "8e", 0.0993, 0.0324, 0.315], ["O", "8e", 0.1547, 0.6531, 0.0633], ["O", "8e", 0.1597, 0.6007, 0.5278]], "relaxed_in": "r²SCAN", "starting_structure": "a measured one from the Crystallography Open Database"}, "values": {"refractive_index_at_long_wavelengths": 2.14, "electronic_permittivity": 4.58, "refractive_index_at_589_nm": 2.25, "refractive_index_at_589_nm_by_polarisation": {"along a": 2.33, "along b": 2.12, "along c": 2.31}, "birefringence_at_long_wavelengths": 0.14, "birefringence_at_589_nm": 0.202, "abbe_number": 13, "onset_of_direct_absorption_at_1_per_μm_eV": 3.39, "onset_above_band_gap_eV": 0.0, "onset_of_direct_absorption_at_10_per_μm_eV": 3.57, "direct_absorption_at_589_nm_per_μm": 0, "efficiency_of_an_ideal_solar_cell_0.5_μm_thick_by_direct_absorption_percent": 1.7}, "ground_state": {"method": "r²SCAN", "program": "dft", "energy_above_hull_meV_per_atom": 0, "magnetic_order": "none"}, "notes_on_the_results": {"notes": ["Every transition is moved up by 0.87 eV, which makes the least direct gap 3.39 eV, as in HSE06. That is also its band gap.", "The transition across r²SCAN's least direct gap, at Γ, is allowed: its Kane energy 2|p|²/m is 1.07 eV, as a mean over polarisations (3.2 along a, 0.02 along b and 0.00 along c). That is summed over the 2 transitions within about 0.03 eV of the lowest.", "Some polarisation reaches 1 per μm at 3.39 eV, and at 3.59 eV all of them do, a spread of 0.20 eV. By axis, it is first reached at 3.39 eV along a, 3.59 eV along b and 3.48 eV along c.", "Up to 10 eV, the mean ε₂, smoothed by 0.1 eV, has peaks of 5.2 at 4.6 eV, 4.8 at 6.5 eV and 6.2 at 8.0 eV.", "Spin–orbit coupling, which is left out, narrows the least direct gap by 0.20 eV, and may move the onsets by as much.", "The remaining notes are on the crystal's structure and ground state.", "The ground state's band edges weren't searched for again with spin–orbit coupling, so its gap with that may be too wide.", "Without spin–orbit coupling, a wide gap in r²SCAN of an oxide of Bi is typically within about 10% of the measured edge of absorption."]}, "run_times": {"this_property": ["HSE06 single point with band energies (48 atoms, 18 k-points, bands at 6 k-points): 73 s on 32 vCPUs (Intel Xeon).", "r²SCAN single point with independent-particle optics (48 atoms, 45 k-points, 394 bands, k·p interpolation between the k-points): 1.9 min on 16 vCPUs (AMD EPYC).", "r²SCAN single point with independent-particle optics (48 atoms, 45 k-points, 1 k-point for the optics, 118 empty bands): 41 s on 16 vCPUs (AMD EPYC).", "Together these used 81 vCPU-minutes."]}}